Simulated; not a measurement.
{"formula": "CaAl4O7", "space_group": "C2/c", "property": "relaxed structure and ground state", "method": {"name": "AM05", "program": "VASP 6.6.1", "in_general": "The crystal is relaxed with density functional theory in VASP, a plane-wave PAW code, using AM05, a GGA functional, with spin. DFT starts from a learned potential's guess (PET-MAD or PET-OMat) where that lies near the starting structure, and from the starting structure too where the guess goes far. A few collinear magnetic orders are tried wherever a moment survives, and the relaxation keeps the starting symmetry unless such an order lowers it. All this is at 0 K, for perfectly ordered crystals, without zero-point energy, spin–orbit coupling, a Hubbard U or long-range dispersion forces. VASP gives the energies, forces and stresses, and our own optimiser moves the atoms and the cell, with the stress corrected for the finite cutoff."}, "values": {"volume_Å3_per_atom": 12.52, "density_g_per_cm3": 2.87, "band_gap_eV": 4.23, "least_direct_gap_eV": 4.23, "magnetic_order": "none"}, "structure": {"cell": {"a": 12.927, "b": 8.921, "c": 5.449, "beta": 106.97}, "sites": [["Ca", "4e", 0, 0.1908, 0.25], ["Al", "8f", 0.1192, 0.4405, 0.7355], ["Al", "8f", 0.1633, 0.0861, 0.806], ["O", "4e", 0, 0.4667, 0.25], ["O", "8f", 0.1148, 0.054, 0.0707], ["O", "8f", 0.1178, 0.2537, 0.646], ["O", "8f", 0.1928, 0.4441, 0.0751]], "relaxed_in": "AM05", "starting_structure": "a measured one from the Crystallography Open Database", "before_relaxation": {"space_group": "C2/c", "cell": {"a": 12.886, "b": 8.883, "c": 5.442, "beta": 106.9}, "sites": [["Ca", "4e", 0, 0.1894, 0.25], ["Al", "8f", 0.1212, 0.4414, 0.7419], ["Al", "8f", 0.163, 0.0854, 0.8076], ["O", "4e", 0, 0.4714, 0.25], ["O", "8f", 0.1155, 0.0514, 0.0653], ["O", "8f", 0.1183, 0.2535, 0.6483], ["O", "8f", 0.1952, 0.443, 0.0829]]}}, "measured": ["Measured at 295 K: a = 12.886 Å, b = 8.883 Å, c = 5.442 Å and β = 106.90° (Personal communication to COD, 2012; COD 3500014). The relaxed volume is 0.8% larger. In the measured cell, the relaxed fractional coordinates put every atom within 0.05 Å of its measured place."], "notes_on_the_results": {"notes": ["Relaxed CaAl₄O₇: space group C2/c, 24 atoms in the primitive cell, 12.52 Å³ per atom, 2.87 g/cm³", "Neighbours: Ca has 7 O (5 at 2.32 to 2.46 and 2 at 2.92 Å). Al1 and Al2 have 4 O at 1.73 to 1.82 Å [AlO₄ tetrahedron, angles 99 to 122°]. O1 and O3 have 2 Al at 1.73 to 1.77 Å (124 to 135° apart) and 1 Ca at 2.32 to 2.46 Å. O2 has 2 Al at 1.76 and 1.77 Å (125° apart) and 2 Ca at 2.34 and 2.92 Å. O4 has 3 Al (1 at 1.79, 1 at 1.80 and 1 at 1.82 Å). The shortest Al–Al distance is 2.92 Å and Ca–Al 3.21 Å.", "Elemental O couldn't be calculated in AM05, so there is no formation energy.", "Magnetism: no moments survive from a start with parallel spins.", "Band gap (AM05): 4.23 eV, direct, at Γ."]}, "run_times": {"this_calculation": ["VASP, AM05 single point, 2 runs (24 atoms): 1.7 min (24 k-points, spin-polarised, light settings) and 1.7 min (75 k-points) on 32 vCPUs (AMD EPYC).", "The learned potential PET-OMat, finite-difference Hessian to precondition DFT's relaxation (24 atoms): 13 s on 4 vCPUs (AMD EPYC).", "VASP, AM05 relaxation (24 atoms, 24 k-points, 3 steps): 2.1 min on 32 vCPUs (AMD EPYC).", "VASP, AM05 single point with band energies (24 atoms, 36 k-points, bands at 83 k-points): 2.5 min on 32 vCPUs (AMD EPYC).", "Together these used 4.3 vCPU-hours."]}}